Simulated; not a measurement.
{"formula": "Mg3Cu4Ga4", "space_group": "Immm", "property": "Bader charges", "method": {"name": "r²SCAN, with Bader's analysis of the density", "program": "our DFT code", "known_error": "In our tests on over 100 crystals, our DFT code's and VASP's mean charges of an element differed by 0.01 e in the median, and by about 0.3 e at most, in perchlorates, where our DFT code's match a calculation with all the electrons."}, "notes": ["Sites are numbered by element in the order of the structure's list, and are given only where an element's atoms differ by 0.05 e or more.", "A Bader charge is not an oxidation state: in a salt it's usually smaller, and in an alloy it also counts how the atoms share the space.", "Our own script averages the atoms' charges, and gives any maximum of the density on a bond between two like atoms of a non-metal or metalloid to those atoms.", "Electrons between the atoms, as in an electride, count as an atom's unless the density has a maximum there."], "values": {"mean_charges_e": {"Mg": 1.58, "Cu": -0.94, "Ga": -0.24}, "charges_of_unlike_sites_e": {"Cu1": -1.13, "Cu2": -0.75}, "mean_basin_volumes_Å3": {"Mg": 6.7, "Cu": 20.2, "Ga": 18.8}}, "structure": {"cell": {"a": 3.94, "b": 7.064, "c": 12.665}, "sites": [["Mg", "2a", 0, 0, 0], ["Mg", "4j", 0.5, 0, 0.3819], ["Cu", "4h", 0, 0.1753, 0.5], ["Cu", "4i", 0, 0, 0.2257], ["Ga", "8l", 0, 0.3096, 0.3274]], "relaxed_in": "r²SCAN", "starting_structure": "a calculated one from the Alexandria database"}, "ground_state": {"method": "r²SCAN", "program": "our DFT code", "energy_above_hull_meV_per_atom": 97, "magnetic_order": "none"}, "run_times": {"this_property": ["Our DFT code, r²SCAN single point with Bader charges (11 atoms, 540 k-points): 43 s on 4 vCPUs (AMD EPYC)."]}}